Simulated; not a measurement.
{"formula": "Nb4AlC2S", "space_group": "P-6m2", "property": "optical response and colour of a metal", "method": {"name": "r²SCAN", "program": "dft", "known_error": "In our tests on 21 metals, its reflectance near 633 nm missed the measured one by 4 percentage points in the median, but by 19 to 28 in copper, TiN and AuAl₂, and in an earlier test by 38 in VN."}, "notes": ["The spectrum is that of independent particles, without local fields or spin–orbit coupling. The free electrons' damping isn't calculated, but taken as 0.1 eV. The transitions between bands are smeared by 0.1 eV, and their lifetimes, which would smooth peaks and dips, are left out.", "A reflectance is a flat surface's at normal incidence, and the colour is that of its mirror reflection in daylight. They and ε are means over polarisations. The film is free-standing and has that mean ε, and the sunlight is AM1.5G. The sphere is far smaller than the wavelength, and a value for a range is a mean over photon energy. The dip is the lowest clear local minimum from 390 to 750 nm, and its place is only rough.", "The lowest plasmon is taken as the first energy at which ε₁ rises through zero with an ε₂ under 2, or under 5 if that zero is sharp. The strongest peak of energy loss can lie far higher. Over 8 eV ε₁ often grazes zero, so the plasmon can be many eV wide, and another zero could have counted. Its energy hasn't been tested against measurement."], "values": {"unscreened_plasma_energy_of_free_electrons_eV": 4.48, "least_unscreened_plasma_energy_over_polarisations_eV": 1.74, "polarisation_of_plasmon_and_onset": "across c", "lowest_plasmon_eV": 21.56, "interband_onset_eV": null, "reflectance_percent": {"450 nm": 51, "550 nm": 44, "633 nm": 54, "650 nm": 56}, "permittivity_at_633_nm": {"ε1": -4.0, "ε2": 16}, "dip_in_reflectance": {"wavelength_nm": 540, "reflectance_percent": 43}, "interband_ε2": {"0.5 eV": 76, "0.75 eV": 51, "1 eV": 53, "1.25 eV": 33, "1.5 eV": 22, "2 eV": 14, "3 eV": 14, "5 eV": 9.2}, "plasmonic_quality_−ε1/ε2_at_633_nm": 0.26, "colour_CIELAB": {"L*": 74, "a*": 6, "b*": -4, "C*": 8}, "sunlight_absorbed_by_an_opaque_piece_percent": 41, "daylight_through_a_10_nm_film_percent": 31, "width_of_hyperbolic_range_eV": 0.09, "absorption_of_a_small_sphere_in_water_um2_per_um3": {"400 to 700 nm": 15, "700 to 1350 nm": 5.2}, "mean_interband_ε2_from_800_to_2500_nm": 44}, "structure": {"cell": {"a": 3.21, "c": 12.727}, "sites": [["Nb", "2g", 0, 0, 0.3583], ["Nb", "2h", "1/3", "2/3", 0.1741], ["Al", "1a", 0, 0, 0], ["C", "2i", "2/3", "1/3", 0.2646], ["S", "1d", "1/3", "2/3", 0.5]], "relaxed_in": "r²SCAN", "starting_structure": "a calculated one from the Open Quantum Materials Database"}, "ground_state": {"method": "r²SCAN", "program": "dft", "energy_above_hull_meV_per_atom": 30, "magnetic_order": "none"}, "notes_on_the_results": {"notes": ["The free electrons' plasma energy is 4.48 eV (5.4 across c and 1.7 along c). The plasmon is given for light polarised across c, where the crystal conducts best. That polarisation's ε₁ first rises through zero at 2.03 eV, but with an ε₂ of 11 that is too damped to count as a plasmon. The lowest zero that is sharp, or has little loss, is the plasmon at 21.56 eV.", "Up to 8 eV, the mean ε₂ of the transitions between bands has local peaks of 78 at 0.5 eV, 19 at 2.6 eV and 12 at 6.6 eV. For light polarised across c, the ε₂ of the transitions between bands is already over 1 at 0.3 eV, the lowest energy that is looked at, so no onset is given. A clear window, in which it stays under 1 just above the plasmon, is looked for only where the plasmon lies under 5 eV.", "At 633 nm, by axis, ε is −2.1 + 12i across c and −7.8 + 23i along c. Depending on the polarisation, it reflects 49% across c and 63% along c, a contrast of 14 points.", "Between 0.5 and 5 eV, a small sphere of it in water absorbs with its most prominent peak at 2.04 eV, where its cross-section for each volume is 16 μm² per μm³ and ε is 0.33 + 10i for the polarisation that absorbs most. By 5 eV that cross-section has risen further, to 43. The sphere's plasmon needs ε₁ near −3.5 and a small ε₂.", "From 0.3 eV, the lowest energy that is looked at, to 0.39 eV the crystal is hyperbolic: ε₁ is negative for one polarisation and positive for another, and in both larger in size than ε₂. The loss matters least at 0.30 eV, where ε is −214 + 130i across c and 104 + 61i along c. Its upper end is set by the positive ε₁, and just beyond it ε is 101 + 108i along c."]}, "run_times": {"this_property": ["r²SCAN single point with independent-particle optics (8 atoms, 784 k-points, 92 bands, k·p interpolation between the k-points): 73 s on 4 vCPUs (AMD EPYC)."]}}